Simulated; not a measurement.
{"formula": "Ag2TeF6", "space_group": "P4_2/mnm", "property": "spin–orbit splittings at the band edges", "method": {"name": "r²SCAN with spin–orbit coupling", "program": "dft", "known_error": "In our tests on 11 semiconductors with no atom heavier than tellurium, r²SCAN's split-off energies were typically 5% under the measured ones (in Carrier and Wei, arXiv:cond-mat/0403409), while its gaps are usually too narrow, and its spin splittings have had only one test against measurement (Sakano et al., arXiv:1205.3005)."}, "notes": ["The bands, and so the gap, were made self-consistent with spin–orbit coupling, with no atom moved.", "The crystal has an inversion, which with time reversal keeps every level twofold, so no band's spins are split.", "The remaining notes are on the crystal's structure and ground state.", "r²SCAN puts Cu's and Ag's filled d levels too high, so such a compound's gap is typically 1 to 2 eV too narrow, and can close."], "values": {"r²SCAN_gap_without_the_coupling_eV": 2.92, "r²SCAN_gap_with_the_coupling_eV": 2.82, "valence_top_at": "A", "conduction_bottom_at": "R", "valence_spin_splitting_meV": 0, "valence_spin_splitting_coefficient_α_eV_Å": 0, "conduction_spin_splitting_meV": 0, "conduction_spin_splitting_coefficient_α_eV_Å": 0}, "structure": {"cell": {"a": 5.33, "c": 10.876}, "sites": [["Ag", "4e", 0, 0, 0.3356], ["Te", "2a", 0, 0, 0], ["F", "4f", 0.2758, 0.2758, 0], ["F", "8j", 0.3163, 0.3163, 0.3567]], "relaxed_in": "r²SCAN", "starting_structure": "a calculated one from the Open Quantum Materials Database"}, "ground_state": {"method": "r²SCAN", "program": "dft", "energy_above_hull_meV_per_atom": 91, "magnetic_order": "none"}, "notes_on_the_results": {"notes": ["Without the coupling, neither edge is a threefold level that lies clear of the other bands, so no split-off energy is given."]}, "run_times": {"this_property": ["r²SCAN+SOC single point with band energies (18 atoms, 36 k-points, with a search for the band edges over many further k-points): 16 s on 16 vCPUs (AMD EPYC)."]}}